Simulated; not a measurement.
{"formula": "K2MgCrF6", "space_group": "I4/mmm", "property": "electric field gradients and quadrupole couplings", "method": {"name": "r²SCAN+U (U = 1 eV on Cr)", "program": "dft", "known_error": "In our tests on 74 crystals, none a known magnet or with a U, 83 quadrupole couplings lay typically 10% from the measured ones, but small ones can be far off, and in four salts with nearly degenerate d orbitals Fe's Mössbauer splittings were mostly 1.6 to 3 times too large."}, "notes": ["The gradients are for atoms at rest. Vzz is the tensor's principal value of largest size. A coupling is the size of eQVzz/h, for the isotope's tabulated quadrupole moment Q (Stone, IAEA, INDC(NDS)-0833, 2021). A site's number counts its element's sites in the structure's order.", "The gradients are those of the magnetic state, whose order, uneven filling of the orbitals or slight distortion can give a site a gradient or an asymmetry that the structure's symmetry forbids. Where it makes a site's atoms differ, the largest is given. An NQR line leaves out the hyperfine field of that order, which would split it.", "The remaining notes are on the crystal's structure and ground state.", "In our tests on five chlorides and bromides, the gap in r²SCAN with a U was up to 1.5 eV too narrow. We have tested no fluoride, whose gap may be several eV too narrow.", "r²SCAN+U can choose the wrong magnetic order, or give one to a crystal that really has none."], "caution": "The crystal's structure or ground state is in some doubt; see the notes after the results.", "structure": {"cell": {"a": 5.625, "c": 8.617}, "sites": [["K", "4d", 0, 0.5, 0.25], ["Mg", "2a", 0, 0, 0], ["Cr", "2b", 0, 0, 0.5], ["F", "4e", 0, 0, 0.2271], ["F", "8h", 0.2501, 0.2501, 0]], "relaxed_in": "r²SCAN+U (U = 1 eV on Cr)", "starting_structure": "a calculated one from the Alexandria database"}, "values": {"sites": {"K": {"Vzz_1e21_V_per_m2": 0.6, "asymmetry": 0.0, "isotope": "39K", "quadrupole_coupling_size_MHz": 0.871, "highest_NQR_line_MHz": 0.436}, "Mg": {"Vzz_1e21_V_per_m2": -1.02, "asymmetry": 0.0, "Vzz_axis": "along c (towards a neighbouring F)", "isotope": "25Mg", "quadrupole_coupling_size_MHz": 4.9, "highest_NQR_line_MHz": 1.47}, "Cr": {"Vzz_1e21_V_per_m2": -6.38, "asymmetry": 0.0, "isotope": "53Cr", "quadrupole_coupling_size_MHz": 23.1, "highest_NQR_line_MHz": 11.6}, "F1": {"Vzz_1e21_V_per_m2": 3.53, "asymmetry": 0.0}, "F2": {"Vzz_1e21_V_per_m2": 6.71, "asymmetry": 0.06}}}, "ground_state": {"method": "r²SCAN+U", "program": "dft", "energy_above_hull_meV_per_atom": 34, "magnetic_order": "ferromagnetic", "kind_of_order_is_decided_in_this_method": false}, "notes_on_the_results": {"notes": ["The remaining notes are on the crystal's structure and ground state.", "The lowest calculated mixture of competing phases rests on the fitted energy of Cr, with which that metal's compounds are usually off by 0.1 eV for each of its atoms, and seldom by over 0.3. Alloys and other metal-rich compounds of Cr are left out in r²SCAN+U, and one of them might lower the mixture.", "The magnetic order is undecided, since the lowest states are too close to rank with confidence.", "The gap depends on the order: in r²SCAN+U and on the same k-points, another state, with opposed spins and no net moment, has a gap that is 0.16 eV wider.", "The electrons with a U may settle in several states, and this is the lowest that a search found in this cell."]}, "run_times": {"this_property": ["r²SCAN+U single point with electric field gradients (10 atoms, 432 k-points, spin-polarised): 24 s on 4 vCPUs (Intel Xeon)."]}}